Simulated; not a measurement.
{"formula": "Sc2AgGa3", "space_group": "Fmmm", "property": "orbital make-up of the electronic states", "method": {"name": "r²SCAN, with Löwdin's projections of the states", "program": "our DFT code", "known_error": "In our tests on 61 crystals, our DFT code and VASP agreed within 0.05 eV on a centre and 1 point on a share nine times in ten, but another choice of orbitals often changes a share by 10 to 60% of itself, and typically moves a centre by 0.1 eV, or by 0.3 for an early metal's d and 0.7 for a metal's p."}, "notes": ["Our DFT code projects the states on free atoms' orbitals, made orthogonal by Löwdin's method, and our own script averages over energy, so counts and shares are approximate.", "A shell's centre is the mean energy of the middle 80% of its filled states, over all its element's atoms, and its marks are the means around their 10% and 90% points. Its count includes its share of the bonds, so a formally empty shell has one too.", "Energies are from the Fermi level, and states are counted down to −12 eV, or −17 for Sc 3d, Ga 4s and Ga 4p. A shell may have gaps between its marks, so its centre is a mean and needn't be a level. Weight in a distant band can pull a mark far out, and the centre too.", "Densities of states are of both spins, and are converged to about 5%, except beside narrow peaks and in dips. Those at the Fermi level are averaged over about 0.1 eV, so beside a steep edge they take in its tail.", "The rest of the states lies in shells that aren't named, such as most elements' outer s, or in no orbital, as between the atoms. Most metals' empty p shells aren't projected on, so their neighbours' counts and shares take in part of that weight.", "The d shell of Sc is wide enough to take in part of the neighbours' states, so its weight in the filled states and at the Fermi level can be too high."], "caution": "The crystal's structure or ground state is in some doubt; see the notes after the results.", "values": {"filled_shells": {"Sc 3d": {"electrons_per_atom": 1.9, "centre_eV": -1.83, "lower_mark_eV": -6.1, "upper_mark_eV": -0.2}, "Ag 4d": {"electrons_per_atom": 9.7, "centre_eV": -5.6, "lower_mark_eV": -6.3, "upper_mark_eV": -4.6}, "Ga 4s": {"electrons_per_atom": 1.1, "centre_eV": -7.03, "lower_mark_eV": -9.5, "upper_mark_eV": -2.9}, "Ga 4p": {"electrons_per_atom": 2.5, "centre_eV": -3.13, "lower_mark_eV": -7.3, "upper_mark_eV": -0.8}}, "states_at_the_fermi_level_per_eV_per_atom": 0.55, "mean_states_per_eV_per_atom_in_ranges_from_the_fermi_level": {"−1.5 to 0 eV": 0.46, "−0.3 to 0 eV": 0.57, "0 to 0.3 eV": 0.46, "0 to 1.5 eV": 0.44}, "shares_at_the_fermi_level_percent": {"Sc 3d": 64, "Ga 4p": 25, "Ag 4d": 3, "Ga 4s": 2, "the rest": 6}, "states_at_the_fermi_level_per_eV_per_atom_of_its_element": {"Sc 3d": 1.05, "Ag 4d": 0.1, "Ga 4s": 0.019, "Ga 4p": 0.28}}, "structure": {"cell": {"a": 6.559, "b": 8.734, "c": 15.14}, "sites": [["Sc", "8f", 0.25, 0.25, 0.25], ["Sc", "8g", 0.2476, 0, 0], ["Ag", "8i", 0, 0, 0.1673], ["Ga", "8i", 0, 0, 0.3355], ["Ga", "16m", 0, 0.248, 0.4175]], "relaxed_in": "r²SCAN", "starting_structure": "a calculated one from the Alexandria database"}, "ground_state": {"method": "r²SCAN", "program": "our DFT code", "energy_above_hull_meV_per_atom": 12, "magnetic_order": "antiferromagnetic", "kind_of_order_is_decided_in_this_method": false}, "notes_on_the_results": {"notes": ["Within 1.5 eV of the Fermi level the density of states, per eV and atom and averaged over about 0.1 eV, is highest (0.73) at the upper end of that range. Within 1.5 eV of the Fermi level it is lowest (0.33) at −0.90 eV.", "The remaining notes are on the crystal's structure and ground state.", "The crystal lies 12 meV per atom above another structure of this formula, one built by analogy with a form of Y₂AgGa₃, in space group P3m1.", "The magnetic order is undecided, since the lowest states are too close to rank with confidence. DFT often gives a metal weak moments that the real one lacks, so this one's may not be real."]}, "run_times": {"this_property": ["Our DFT code, r²SCAN single point with density of states (24 atoms, 147 k-points, 845-point k-mesh for the density of states, spin-polarised): 3.5 min on 16 vCPUs (Intel Xeon)."]}}